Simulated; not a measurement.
{"formula": "KCuF5", "space_group": "Imma", "property": "band gap", "method": {"name": "HSE06, without phonons or spin–orbit coupling", "program": "dft", "known_error": "In our tests on 44 magnetic insulators of 3d metals, HSE06 missed the measured gap, mostly an edge of absorption, by 0.7 eV on average, and was usually too wide."}, "notes": ["Coordinates of k are in the reciprocal axes of the conventional cell.", "The remaining notes are on the crystal's structure and ground state.", "r²SCAN can choose the wrong magnetic order, or give one to a crystal that really has none."], "structure": {"cell": {"a": 7.479, "b": 7.638, "c": 7.424}, "sites": [["K", "4e", 0, 0.25, 0.4815], ["Cu", "4a", 0, 0, 0], ["F", "4e", 0, 0.25, 0.0277], ["F", "8f", 0.2354, 0, 0], ["F", "8h", 0, 0.0207, 0.7639]], "relaxed_in": "r²SCAN", "starting_structure": "a calculated one from the Alexandria database"}, "values": {"band_gap_eV": 2.37, "gap_type": "direct", "valence_top_at": "zone-boundary point k = (0, 1, 0)", "conduction_bottom_at": "zone-boundary point k = (0, 1, 0)", "least_direct_gap_eV": 2.37, "sizes_of_the_largest_moments_within_atomic_spheres_μB": {"Cu": 0.59}}, "ground_state": {"method": "r²SCAN", "program": "dft", "energy_above_hull_meV_per_atom": 22, "band_gap_eV": 0.88, "magnetic_order": "antiferromagnetic"}, "run_times": {"this_property": ["HSE06 single point with band energies (14 atoms, 32 k-points, bands at 3 k-points, spin-polarised): 65 s on 16 vCPUs (Intel Xeon)."]}}